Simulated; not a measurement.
{"formula": "Fe7Al2", "space_group": "P-3m1", "property": "surface energy and work function", "of": {"face": "(0 0 0 1)", "terminations": ["half a plane of Fe, with Fe at 0.79 Å and Fe at 1.58 Å beneath it as cut", "half a plane of Fe, with Al at 0.92 Å beneath it as cut"]}, "method": {"name": "r²SCAN on a slab", "program": "dft", "known_error": "In our r²SCAN tests on four faces of Fe and Ni, work functions were 0.25 to 1.0 eV too low, and Fe's mean surface energy matched measurement; other magnets' are untested."}, "notes": ["The slab was started in the crystal's magnetic order, and no other was tried at the face.", "The surface stress is rough: in our test on one face of a metal, it went from 0.8 to 1.9 N/m with the mesh and the thickness.", "The moments are sizes, for each element's outermost atoms, however deep those lie. Each is within a sphere whose radius is about 0.4 of its atom's shortest bond, so a change in that bond at the face changes the value by that alone.", "The cut leaves half of one plane on each side, and a face that ends in a whole plane can have very different values.", "The cut breaks 41.3 Fe–Al (2.50 to 2.92 Å) and 30.9 Fe–Fe (2.43 to 2.84 Å) bonds per nm², for the two new faces together.", "The slab's two sides differ, so its energy and stress are their means, and any pair of numbers is in the order of the terminations.", "The slab is bare and stoichiometric. A learned potential (PET-OMat) chose its cut and starting positions, from which r²SCAN relaxed it, with its middle held. A reconstruction may have been missed, and no other thickness was tried.", "The remaining notes are on the crystal's structure and ground state.", "r²SCAN puts the magnetic metals Cr, Fe and Co too low in energy beside many of their compounds, so one that has been made can seem unstable, most of all where that element is among its competing phases.", "r²SCAN can give a metal moments that are too large, or that the real one lacks, and can choose the wrong order."], "values": {"mean_surface_energy_J_per_m2": 2.52, "work_function_eV": [3.99, 4.14], "mean_tensile_surface_stress_averaged_over_directions_N_per_m": 1.6, "outer_atoms_move_out_from_slab_middle_A": [{"Fe": -0.07}, {"Fe": -0.25}], "moment_within_spheres_of_topmost_atoms_μB": [{"Fe": 3.17}, {"Fe": 2.83}], "their_moment_within_spheres_in_the_crystal_μB": [{"Fe": 2.66}, {"Fe": 2.66}]}, "structure": {"cell": {"a": 4.098, "c": 7.458}, "sites": [["Fe", "1a", 0, 0, 0], ["Fe", "2c", 0, 0, 0.3398], ["Fe", "2d", "1/3", "2/3", 0.1058], ["Fe", "2d", "1/3", "2/3", 0.4315], ["Al", "2d", "1/3", "2/3", 0.7704]], "relaxed_in": "r²SCAN", "starting_structure": "a guess, made by putting other elements into another crystal's structure, and relaxing or resizing it with learned potentials", "slab": {"atoms": 36, "thickness_A": 14.9, "surface_cell": {"a": 4.1, "b": 7.1, "gamma": 90.0}}}, "ground_state": {"method": "r²SCAN", "program": "dft", "energy_above_hull_meV_per_atom": 9, "magnetic_order": "ferromagnetic"}, "notes_on_the_results": {"notes": ["Another cut of this face gives 2.49 J/m², as the mean of its two sides."]}, "run_times": {"this_property": ["The learned potential PET-OMat, first guess at the structure, which DFT may not use (9 atoms): 8 s on 4 vCPUs (AMD EPYC).", "The learned potential PET-OMat, screening and relaxations of candidate slabs, 3 runs (at most 96 atoms): from 35 s (1 face) to 2.5 min (14 faces) on 16 vCPUs (AMD EPYC), summing to 4.3 min.", "r²SCAN relaxation in a fixed cell, 5 runs (spin-polarised, cell with vacuum): from 29 s (18 atoms, 81 k-points, 5 steps) to 3.2 min (54 atoms, 25 k-points, 4 steps) on 16 vCPUs (AMD EPYC), summing to 9.3 min.", "r²SCAN single point, 10 runs (spin-polarised): from 15 s (9 atoms, 1,764 k-points) to 4.3 min (54 atoms, 56 k-points, cell with vacuum) on 16 vCPUs (AMD EPYC), summing to 18 min.", "Together these used 8.5 vCPU-hours.", "These runs were for 5 cuts of its faces together."]}}